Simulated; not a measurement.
{"material": "amorphous Ta₅₈Y₃₁Hf₁₁ oxide", "family": "amorphous high-κ oxides", "design": {"base": "Ta", "second": "Hf", "second_percent": 11, "third": "Y", "third_percent": 31, "fourth": null, "fourth_percent": 0, "nitrogen": 0}, "nominal_atomic_percent": {"Hf": 3.51, "O": 68.1, "Ta": 18.5, "Y": 9.89}, "method": "One cell of this glass, which learned potentials quenched from the melt and DFT then relaxed. One cell's values scatter about the glass's. Springs kept the hot anions from pairing. So fast a quench leaves more disorder than a real glass has, and the composition may really crystallise or unmix. VASP then calculated the cells in r²SCAN+rVV10 at one k-point, without spin. A cell counts as relaxed if no force is over 0.15 eV/Å. A learned potential proposes how the ions follow a strain or a field, and directions in which it slides are pinned. That can leave one cell's modulus a fifth too high. The moduli are Voigt's averages, an upper bound. Neighbours are counted within 1.32 times the cation's usual distance to its three nearest anions, and their means are over the cations. The mean bond length averages each kind of bond's median. The formation energy is from the elements' crystals and molecules, whose runs had their own cutoff and k-meshes, with no correction. The electrons' responses are plain r²SCAN's. The spectrum is of independent electrons on a finer mesh, with the empty bands raised by HSE06's shift. Tauc's line is fitted where α is 30,000 to 200,000 per cm, and no gap is given where it ends well below the cells' lowest transitions. The index is at 633 nm, from ε∞ in a finite field, with that spectrum's dispersion.", "check_against_measurements": {"summary": "Against measurements on dense films and bulk glasses of oxides and oxynitrides, this method's mean error, and its root-mean-square error in a change, were: density 1% low and 5% (45 cases); Young's modulus 18% low and 21% (29 cases); index 1% high and 3% (34 cases); dielectric constant κ 3% low and 37% (76 cases); Tauc gap 13% low and 23% (31 cases, and 1 with no value). Over amorphous materials of all sorts, they were 1% high and 2% for 50 bond lengths, and 1% high and 13% for 53 coordination numbers. No formation energy or thermal conductivity was compared.", "properties": {"density": {"bar": "met", "least_change_taken_as_resolved": "12%"}, "Young's modulus": {"bar": "missed, with an error in a change of 21% (23% among films), against a bar of 11% and 64% for predicting no change", "least_change_taken_as_resolved": "26%"}, "refractive index": {"bar": "missed, with an error in a change of 4.1% among films, against a bar of 3.5% and 19% for predicting no change", "least_change_taken_as_resolved": "7%"}, "dielectric constant κ": {"bar": "missed, with an error in a change of 37% (45% among films), against a bar of 15% and 90% for predicting no change", "least_change_taken_as_resolved": "57%"}, "Tauc gap": {"bar": "missed, with an error in a change of 23%, against a bar of 9% and 39% for predicting no change", "least_change_taken_as_resolved": "26%"}, "mean bond length": {"bar": "missed, with an error in a change of 2.7% among films, against a bar of 2% and 22% for predicting no change", "least_change_taken_as_resolved": "4%"}, "mean coordination number": {"bar": "missed, with an error in a change of 13% (15% among films), against a bar of 10% and 69% for predicting no change", "least_change_taken_as_resolved": "17%"}}}, "atoms_in_the_cell": {"Hf": 4, "O": 68, "Ta": 18, "Y": 10}, "density_g_per_cm3": 7.576, "youngs_modulus_gpa": 127.439, "mean_coordination": 6.281, "mean_bond_length_angstrom": 2.116, "formation_energy_ev_per_atom": -3.398, "bulk_modulus_gpa": 118.728, "shear_modulus_gpa": 48.232, "failures": [], "structure_from_the_learned_potential": {"cubic_cell_side_angstrom": 10.939, "positions_angstrom": {"Hf": [[2.451, 3.944, 8.19], [9.012, 6.038, 10.645], [2.342, 9.859, 9.785], [4.088, 7.643, 2.01]], "O": [[5.933, 8.137, 0.683], [0.543, 1.225, 3.235], [0.192, 7.257, 7.892], [8.166, 8.702, 3.757], [6.29, 7.06, 2.951], [5.713, 4.501, 3.125], [2.841, 0.239, 3.675], [10.826, 9.623, 2.713], [9.241, 2.011, 6.479], [0.407, 3.169, 4.927], [2.323, 8.864, 2.331], [5.129, 10.816, 5.45], [6.48, 0.824, 7.576], [1.506, 6.415, 5.575], [2.359, 4.765, 10.068], [8.966, 1.925, 9.252], [4.713, 5.884, 0.91], [7.555, 6.21, 7.136], [4.53, 3.755, 7.811], [9.541, 10.648, 4.81], [0.223, 3.307, 0.334], [5.302, 5.921, 6.06], [0.628, 0.697, 6.053], [4.047, 0.164, 10.181], [6.65, 8.864, 6.263], [0.863, 0.445, 9.28], [8.76, 2.432, 3.99], [4.845, 0.731, 1.523], [3.512, 8.093, 6.083], [8.674, 10.327, 7.694], [9.387, 7.486, 5.837], [8.281, 5.164, 4.25], [4.884, 9.401, 2.796], [7.123, 10.075, 1.422], [6.236, 9.794, 9.44], [7.525, 3.768, 8.052], [0.491, 2.918, 8.13], [7.147, 2.953, 2.002], [1.874, 0.411, 0.779], [9.917, 4.788, 6.588], [2.719, 2.994, 1.457], [8.867, 7.585, 1.111], [3.664, 6.649, 3.662], [2.84, 2.308, 9.512], [3.179, 8.355, 8.62], [1.276, 9.623, 7.822], [2.333, 6.551, 1.022], [4.448, 2.054, 4.119], [2.575, 2.436, 6.748], [6.45, 3.325, 5.647], [6.798, 0.975, 10.799], [7.451, 5.142, 0.494], [3.756, 8.845, 0.14], [0.765, 8.842, 5.499], [2.756, 5.925, 7.667], [8.903, 7.425, 9.187], [3.352, 0.15, 7.582], [6.801, 0.624, 3.516], [9.598, 4.974, 9.019], [1.174, 4.629, 2.798], [10.788, 5.83, 0.545], [5.07, 3.171, 0.116], [3.205, 4.262, 5.104], [9.076, 10.49, 10.217], [10.557, 7.186, 3.44], [5.582, 5.925, 9.07], [9.238, 1.042, 1.602], [0.795, 8.913, 10.56]], "Ta": [[7.254, 3.657, 4.023], [1.63, 0.96, 7.55], [3.456, 6.036, 5.37], [7.394, 8.253, 2.042], [10.322, 1.595, 4.755], [3.665, 1.9, 0.185], [1.395, 4.611, 0.896], [9.412, 6.388, 7.524], [5.426, 10.011, 0.233], [1.545, 10.581, 2.48], [9.459, 3.209, 7.88], [5.878, 4.488, 1.242], [7.465, 1.095, 1.698], [7.697, 0.299, 9.07], [1.823, 7.912, 6.98], [4.848, 0.236, 3.615], [10.184, 8.771, 4.453], [6.078, 4.917, 7.637]], "Y": [[10.237, 9.262, 8.88], [7.094, 7.119, 5.116], [3.633, 6.573, 9.904], [2.328, 2.802, 3.745], [7.532, 10.761, 5.777], [0.517, 7.725, 1.486], [10.768, 5.29, 4.531], [4.888, 9.439, 7.331], [10.54, 1.332, 10.816], [4.749, 1.986, 6.417]]}}, "structure_relaxed_by_dft": {"cubic_cell_side_angstrom": 10.924, "positions_angstrom": {"Hf": [[2.445, 3.934, 8.159], [9.006, 6.029, 10.628], [2.361, 9.858, 9.756], [4.077, 7.622, 1.998]], "O": [[5.927, 8.116, 0.681], [0.55, 1.224, 3.227], [0.219, 7.244, 7.883], [8.165, 8.675, 3.751], [6.264, 7.049, 2.948], [5.685, 4.504, 3.122], [2.84, 0.224, 3.708], [10.814, 9.617, 2.698], [9.212, 1.994, 6.467], [0.414, 3.175, 4.921], [2.325, 8.841, 2.328], [5.12, 10.805, 5.469], [6.467, 0.828, 7.588], [1.493, 6.418, 5.55], [2.353, 4.745, 10.039], [8.954, 1.914, 9.246], [4.711, 5.885, 0.894], [7.559, 6.171, 7.102], [4.519, 3.739, 7.813], [9.523, 10.642, 4.783], [0.212, 3.293, 0.353], [5.29, 5.923, 6.056], [0.613, 0.709, 6.039], [4.063, 0.169, 10.173], [6.649, 8.86, 6.263], [0.851, 0.435, 9.293], [8.741, 2.449, 3.982], [4.857, 0.732, 1.536], [3.515, 8.086, 6.064], [8.674, 10.317, 7.689], [9.384, 7.497, 5.842], [8.25, 5.179, 4.237], [4.881, 9.386, 2.786], [7.109, 10.053, 1.434], [6.249, 9.774, 9.438], [7.523, 3.754, 8.056], [0.497, 2.883, 8.111], [7.117, 2.953, 2.012], [1.924, 0.429, 0.79], [9.904, 4.769, 6.579], [2.726, 3.017, 1.453], [8.872, 7.567, 1.099], [3.651, 6.624, 3.646], [2.816, 2.285, 9.488], [3.162, 8.344, 8.591], [1.261, 9.635, 7.796], [2.34, 6.534, 1.006], [4.456, 2.058, 4.11], [2.574, 2.409, 6.73], [6.424, 3.362, 5.673], [6.793, 0.968, 10.794], [7.451, 5.121, 0.483], [3.756, 8.837, 0.128], [0.772, 8.846, 5.471], [2.752, 5.905, 7.627], [8.896, 7.409, 9.16], [3.335, 0.135, 7.63], [6.798, 0.613, 3.538], [9.604, 4.962, 9.006], [1.176, 4.636, 2.797], [10.79, 5.824, 0.521], [5.061, 3.161, 0.101], [3.205, 4.244, 5.124], [9.062, 10.463, 10.225], [10.539, 7.178, 3.425], [5.574, 5.93, 9.044], [9.219, 1.042, 1.623], [0.814, 8.9, 10.541]], "Ta": [[7.217, 3.669, 4.026], [1.603, 0.957, 7.557], [3.442, 6.028, 5.367], [7.384, 8.226, 2.029], [10.301, 1.605, 4.749], [3.65, 1.891, 0.179], [1.399, 4.604, 0.892], [9.412, 6.386, 7.511], [5.429, 9.999, 0.236], [1.557, 10.569, 2.484], [9.437, 3.21, 7.871], [5.867, 4.478, 1.229], [7.44, 1.093, 1.721], [7.693, 0.308, 9.068], [1.81, 7.925, 6.938], [4.835, 0.222, 3.624], [10.155, 8.77, 4.427], [6.07, 4.904, 7.614]], "Y": [[10.228, 9.248, 8.883], [7.079, 7.116, 5.113], [3.615, 6.56, 9.876], [2.325, 2.812, 3.743], [7.528, 10.765, 5.786], [0.517, 7.72, 1.475], [10.734, 5.285, 4.509], [4.891, 9.43, 7.331], [10.513, 1.326, 10.821], [4.735, 1.982, 6.411]]}}, "run_times": ["melt and quench on the learned potential PET-MAD-S 1.6 (with VASP's single points, to correct its pressure), 6 runs (97 to 101 atoms): 4,431 to 4,892 s each on 4 vCPUs (Intel Xeon).", "r²SCAN+rVV10 relaxation in VASP, 6 runs (97 to 101 atoms): 411 to 1,530 s each on 16 vCPUs (AMD EPYC, Intel Xeon).", "r²SCAN response to a field in VASP, 4 runs (97 to 101 atoms): 1,668 to 2,506 s each on 16 vCPUs (AMD EPYC).", "r²SCAN+rVV10 force constants in VASP, 4 runs (97 to 101 atoms): 524 to 927 s each on 16 vCPUs (AMD EPYC).", "r²SCAN+rVV10 elastic constants in VASP, 6 runs (97 to 101 atoms): 835 to 3,334 s each on 16 vCPUs (AMD EPYC, Intel Xeon).", "HSE06 levels in VASP, 4 runs (97 to 101 atoms): 295 to 432 s each on 16 vCPUs (AMD EPYC).", "r²SCAN optical spectrum in VASP, 4 runs (97 to 101 atoms): 516 to 1,090 s each on 16 vCPUs (AMD EPYC, Intel Xeon)."]}